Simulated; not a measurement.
{"fragment": "CCN", "formula": "C2N", "face": "tetragonal MoSi₂(112)", "about": "Part of a survey of atoms and small clusters of C, B, Si and P, some with N or O, which a precursor or co-reactant might leave in the thermal atomic layer deposition of MoSi2 on itself. The slab was cut from the crystal at rev-vdW-DF2's lattice (a = 3.215, c = 7.867 Å), and is 8.3 Å thick, with its lowest 57% of atoms held and Si outermost. In rev-vdW-DF2 it had the lowest surface energy of 19 endings of 9 low-index faces that aren't polar, each in its smallest cell, at chemical potentials midway between those of the film's equilibria with its two neighbouring solids. In rev-vdW-DF2's tests of this slab with Cl, CO and an adatom, a finer k-mesh than the energies' moved an energy of adsorption by up to 0.02 eV (1.8%), a wider cell (where the site was the same) by 0.03 eV (2.3%), and more held layers by 0.09 eV (7.4%), where the percentages are of those energies' mean size. Its outer atoms shift off their symmetric places, in patterns that lie within 0.02 eV a cell of one another. The film is taken to be this form of the crystal, though it may grow in another, or be amorphous.", "method": "Plane-wave PAW DFT. rev-vdW-DF2 made the structures and vibrations, from starts that learned potentials proposed, and r²SCAN+rVV10, optB88-vdW and RPBE are single points on those structures. optB88-vdW is close kin to rev-vdW-DF2, so their agreement shows little, and RPBE has no dispersion, so it binds large fragments too weakly. A star marks what is adsorbed. Each fragment is alone in its cell on a clean face, where a film that grows is crowded and rough. Energies are electronic, with no zero-point energy unless they say so. The slab is Mo24Si60, with its lowest 48 atoms held, in a cell of 1.24 nm² by 25 Å, with a dipole correction. Its k-mesh is 2×2 shifted for structures and 3×3 for energies, which are extrapolated from a Gaussian smearing of 0.2 eV. Each energy had a search for lower electronic states. rev-vdW-DF2's also tested for a magnet, and the other methods have spin only where it found one. Free molecules and solids were relaxed in rev-vdW-DF2 too, in cells and meshes of their own, and each method has one cutoff for them and the slab. Atoms count as bonded within 1.22 times the sum of their covalent radii plus 0.1 Å, and hollows of different stacking aren't told apart. Wavenumbers are with the slab held still, so by the reduced mass the stretch of a bond to one of its atoms is too low, by up to about half where that atom is much the lighter.", "search": "The learned potential PET-MAD relaxed 112 starts, which were made by docking it at random sites. It then tried 64 changes to the lowest. Another learned potential relaxed 144 more starts. DFT relaxed 5 of the proposed structures.", "known_errors": ["Against 9 binding energies of H, O and small molecules on Ru, Rh and Ir, derived from measurements, the mean absolute error was 0.33 eV (29% of the mean size) in rev-vdW-DF2, 0.49 (43%) in r²SCAN+rVV10, 0.33 (29%) in optB88-vdW and 0.29 (25%) in RPBE. In rev-vdW-DF2, all of them were too strong. RPBE's error is mostly that of NH₃ and two alkanes, which it binds too weakly or not at all. In rev-vdW-DF2, 7 differences between them of over 0.2 eV (0.61 on average) were 25% off, and 100% had the right sign. So rev-vdW-DF2 missed our pass mark (0.2 eV and 25%, with differences under 50% off and 85% right in sign). Trends between faces are barely tested. No measured case had a halogen, a precursor or a large ligand, or was on Mo or a compound.", "No measured case had B, Si, P, a bare cluster or a C–C scission, and the error in an energy of formation grows with each atom.", "A random 75 early fragments were searched again, about three times as hard and from another seed. In rev-vdW-DF2 that found a state over 0.1 eV lower (3% of a mean formation energy) in 6 of them, by at most 0.8 eV. The larger ones among them had had about 50 to 65 starts on PET-MAD, where later ones have 112."], "first_starts_that_became_something_else_on_PET-MAD": {"cyclo[CCN]*": 2}, "formation_energy_eV": {"reaction": "2 CH4(g) + NH3(g) → CCN* + 5.5 H2(g)", "rev-vdW-DF2": 3.55, "r²SCAN+rVV10": 3.96, "optB88-vdW": 3.49, "RPBE": 4.28, "range": "0.79 eV, 21% of their mean size (0.47 eV without RPBE)", "signs": "agree"}, "in_rev-vdW-DF2": {"bonded": "C to 1 Mo and 2 Si; C to 1 Mo and 1 Si; N to 1 Si", "bonds_to_the_slab_Å": {"C1–Si(s)": [1.9, 1.92], "C1–Mo(s)": [2.33], "C2–Si(s)": [2.21], "C2–Mo(s)": [2.38], "N3–Si(s)": [1.82]}, "own_bonds_Å": {"C1–C2": 1.37, "C2–N3": 1.26}, "bader_charge_e": -2.28, "bader_charges_e": {"C1": -1.3, "C2": 0.42, "N3": -1.41}, "work_function_eV": {"clean": 4.58, "with_it": 4.81}, "d_band_centre_of_the_bonded_atoms_when_clean_eV": -0.28, "largest_move_of_a_slab_atom_Å": 0.44, "poses_and_their_eV_above_it_on_the_structures_mesh": [["C to 1 Mo and 2 Si; C to 1 Mo and 1 Si; N to 1 Si", 0.0], ["C to 1 Mo and 2 Si", 0.32], ["C to 1 Mo and 2 Si; N to 1 Si", 0.65], ["C to 2 Si; N to 1 Si", 0.66]], "structure_Å": "C1 0.00 0.00 0.69; C2 -0.64 -1.15 1.08; N3 -1.33 -2.01 1.69; Mo(s) -0.01 -1.36 -1.21; Si(s) -0.95 1.23 -0.40; Si(s) 1.83 0.10 0.13; Si(s) -1.72 -2.79 0.09"}, "run_times": ["a search for a fragment's poses with the learned potential PET-MAD (87 atoms): 644 s on 16 vCPUs (Intel Xeon).", "relaxations with a learned potential, and not DFT (87 atoms): 18 s on one shared H100.", "rev-vdW-DF2 relaxation of a slab, 6 runs (84 to 87 atoms): 23 to 111 s each on 16 vCPUs (AMD EPYC, Intel Xeon).", "rev-vdW-DF2 single point on a slab, with a search for lower electronic states, 3 runs (84 to 87 atoms): 16 to 348 s each on 16 vCPUs (AMD EPYC, Intel Xeon).", "r²SCAN+rVV10 single point on a slab, with a search for lower electronic states, 2 runs (84 to 87 atoms): 92 to 193 s each on 16 vCPUs (AMD EPYC, Intel Xeon).", "optB88-vdW single point on a slab, with a search for lower electronic states, 2 runs (84 to 87 atoms): 29 to 109 s each on 16 vCPUs (AMD EPYC, Intel Xeon).", "RPBE single point on a slab, with a search for lower electronic states, 2 runs (84 to 87 atoms): 24 to 41 s each on 16 vCPUs (AMD EPYC).", "rev-vdW-DF2 force constants of an adsorbate by finite differences in the DFT code (87 atoms): 305 s on 16 vCPUs (Intel Xeon)."]}